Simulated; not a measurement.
{"formula": "Na2IrCuH6", "space_group": "P-3m1", "property": "spin–orbit splittings at the band edges", "method": {"name": "r²SCAN with spin–orbit coupling", "program": "dft", "known_error": "In our tests on 11 semiconductors with no atom heavier than tellurium, r²SCAN's split-off energies were typically 5% under the measured ones (in Carrier and Wei, arXiv:cond-mat/0403409), while its gaps are usually too narrow, and its spin splittings have had only one test against measurement (Sakano et al., arXiv:1205.3005)."}, "notes": ["The bands, and so the gap, were made self-consistent with spin–orbit coupling, with no atom moved.", "The crystal has an inversion, which with time reversal keeps every level twofold, so no band's spins are split.", "The remaining notes are on the crystal's structure and ground state.", "The gap in r²SCAN is typically 20 to 30% too narrow, by our tests."], "structure": {"cell": {"a": 5.141, "c": 4.952}, "sites": [["Na", "2d", "1/3", "2/3", 0.1765], ["Ir", "1a", 0, 0, 0], ["Cu", "1b", 0, 0, 0.5], ["H", "6i", 0.15, 0.85, 0.7938]], "relaxed_in": "r²SCAN", "starting_structure": "a calculated one from the Alexandria database"}, "values": {"r²SCAN_gap_without_the_coupling_eV": 1.47, "r²SCAN_gap_with_the_coupling_eV": 1.38, "valence_top_at": "A", "conduction_bottom_at": "L", "valence_spin_splitting_meV": 0, "valence_spin_splitting_coefficient_α_eV_Å": 0, "conduction_spin_splitting_meV": 0, "conduction_spin_splitting_coefficient_α_eV_Å": 0}, "ground_state": {"method": "r²SCAN", "program": "dft", "energy_above_hull_meV_per_atom": 38, "magnetic_order": "none"}, "notes_on_the_results": {"notes": ["Without the coupling, neither edge is a threefold level that lies clear of the other bands, so no split-off energy is given."]}, "run_times": {"this_property": ["r²SCAN+SOC single point with band energies (10 atoms, 5×5×5 k-mesh, with a search for the band edges over many further k-points): 7 s on 16 vCPUs (Intel Xeon)."]}}